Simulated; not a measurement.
{"formula": "Ca2GeSiN4", "space_group": "I-4", "property": "point defect", "of": {"defect": "interstitial H"}, "method": {"name": "HSE06 supercell at one k-point, with the atoms held where r²SCAN left them after a search in PBEsol, and corrected for its size", "program": "VASP 6.6.1, with our DFT code for the band gap and the permittivities, and pydefect 0.10.1 for the correction", "known_error": "Hydrogen's levels were 0.09 eV from measured ones on average in eight semiconductors, though in wide gaps it came out deep where a shallow state is also seen."}, "notes": ["Charges from +1 to −1 were calculated, in a supercell of 64 atoms whose images lie 10.3 Å apart. There, at one mean-value k-point, away from Γ, VASP relaxed ten defect structures with PBEsol, and then, with r²SCAN, the best at each charge that the defect held. A relaxation stops, often at its first step in the second functional, once it is predicted to gain under 4 meV more in the first or 8 meV in the second, and that gain is counted. One that runs out of steps may have up to 50 meV left. The size correction (after Kumagai and Oba) uses a static permittivity of 11 to 21 by axis.", "Only its likeliest places were calculated, so a lower one may have been missed. Only the nearest neighbours are listed, so longer bonds may be left out.", "The remaining notes are on the crystal's structure and ground state.", "The gap in r²SCAN is typically 20 to 30% too narrow, by our tests."], "caution": "Some of these results are doubtful; see the notes after them.", "structure": {"cell": {"a": 5.327, "c": 7.068}, "sites": [["Ca", "2a", 0, 0, 0], ["Ca", "2c", 0, 0.5, 0.25], ["Ge", "2b", 0, 0, 0.5], ["Si", "2d", 0, 0.5, 0.75], ["N", "8g", 0.1591, 0.2599, 0.6295]], "relaxed_in": "r²SCAN", "starting_structure": "a calculated one from the Open Quantum Materials Database"}, "values": {"host_band_gap_eV": 5.01, "stable_charges": [1, -1], "transition_levels": [{"charges": "+1/-1", "above_valence_band_eV": 3.09, "below_conduction_band_eV": 1.91}]}, "ground_state": {"method": "r²SCAN", "program": "our DFT code", "energy_above_hull_meV_per_atom": 16, "magnetic_order": "none"}, "notes_on_the_results": {"notes": ["VASP then ran HSE06 on three of the defect's structures and on the perfect cell, with the atoms held. Those are the states that were stable in r²SCAN or might become so, and the hybrid hasn't tested any other charge. The valence-band top is the perfect cell's highest level, moved by r²SCAN's step from its k-point to the true top, and the gap of 5.0 eV is HSE06's by our DFT code.", "As the Fermi level rises through the gap, the defect's charge goes from +1 to −1. (+1/−1) lies 3.09 eV above the valence-band top and 1.91 eV below the conduction-band bottom. It takes more than one electron at once (negative U), and there the charge 0 lies 1.14 eV higher.", "Counting from the valence-band top, the study from r²SCAN's energies, in the same gap, has (+1/−1) at 3.02 eV.", "At a charge of +1, it has 1 N at 1.02 Å. At a charge of −1, it has 1 Si at 1.60 Å and 2 Ca at 2.07 to 2.22 Å.", "HSE06 often makes so wide a gap too narrow, by a few tenths of an eV or, in the widest, by over 2 eV, so levels may lie further from one edge or both than is given, and one just inside the true gap may be missed.", "The remaining notes are on the crystal's structure and ground state.", "The crystal lies 16 meV per atom above another structure of this formula, one from our own calculations in space group Pc."]}, "run_times": {"this_property": ["Our DFT code, r²SCAN single point (8 atoms, 108 k-points): 5 s on 4 vCPUs (AMD EPYC).", "Our DFT code, HSE06 single point with band energies (8 atoms, 4×4×4 k-mesh, bands at 2 k-points): 15 s on 16 vCPUs (AMD EPYC).", "Our DFT code, r²SCAN single point with band energies (8 atoms, 6×6×6 k-mesh, bands at 4 k-points): 7 s on 4 vCPUs (AMD EPYC).", "Our DFT code, r²SCAN DFPT Γ-point phonons, permittivity and Born charges with their ground state (8 atoms, 108 k-points, further k-points of its own for the field's response): 13 s on 16 vCPUs (AMD EPYC).", "pydefect, finite-size charge corrections, 12 runs: 2 s each on 4 vCPUs, summing to 24 s.", "Its runs, timed or not, include those on the perfect crystal, and the semilocal search for the defect's structures."]}}